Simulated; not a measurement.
{"formula": "Ca3Mn2O7", "space_group": "Cmc2_1", "property": "vacancy", "of": {"defect": "Ca vacancy", "site": ["Ca", "8b", 0.1866, 0.2562, 0.9436], "charge": 0}, "method": {"name": "r²SCAN+U (U = 1.7 eV on Mn) supercell, relaxed in a fixed cell", "program": "dft", "known_error": ""}, "notes": ["It is in an antiferromagnetic supercell of 96 atoms that repeats every 10.5 Å.", "In the compound the chemical potential of Ca is at most its element's, and wherever it is lower, the vacancy costs less by as much.", "Only the neutral defect was calculated, though in a crystal with a gap a charged one may cost less.", "An element's sites are numbered in the order in which the structure lists them.", "The remaining notes are on the crystal's structure and ground state.", "In our tests on oxides, the gap in r²SCAN with a U missed measured ones by 0.5 eV on average, and was about as often too wide as too narrow.", "r²SCAN+U can choose the wrong magnetic order, or give one to a crystal that really has none."], "values": {"formation_energy_with_its_atom_put_in_its_element_eV": 9.59, "element_as": "fcc Ca (space group Fm-3m)", "change_of_net_moment_muB": 0.0}, "structure": {"cell": {"a": 19.328, "b": 5.244, "c": 5.243}, "sites": [["Ca", "4a", 0, 0.253, 0], ["Ca", "8b", 0.1866, 0.2562, 0.9436], ["Mn", "8b", 0.098, 0.2492, 0.4688], ["O", "4a", 0, 0.1929, 0.46], ["O", "8b", 0.0866, 0.4618, 0.7574], ["O", "8b", 0.108, 0.0373, 0.1822], ["O", "8b", 0.1955, 0.2913, 0.4743]], "relaxed_in": "r²SCAN+U (U = 1.7 eV on Mn)", "starting_structure": "a measured one from the Crystallography Open Database"}, "ground_state": {"method": "r²SCAN+U", "program": "dft", "energy_above_hull_meV_per_atom": 5, "magnetic_order": "antiferromagnetic"}, "notes_on_the_results": {"notes": ["Of the sites that DFT relaxed, the cheapest is Ca2.", "Relaxing moves the nearest atoms: 6 O by between 0.08 Å inwards and 0.22 Å outwards.", "The crystal's gap in r²SCAN+U is 1.58 eV, and the vacancy leaves 2.0 empty states about 0.3 eV above the valence band.", "If Ca's charge in the crystal is +2, as was assumed, its vacancy leaves two holes. A U can hold them on single atoms, so relaxations were started with them on chosen atoms, and with none chosen. In the lowest, no single atom with a U takes up much of them. Of the three starts, one ended in that state. The start on 1 Mn at 3.0 Å and 1 Mn at 3.2 Å ended with them on no single atom with a U, 0.06 eV higher, and with a net moment of 2.0 μB in the cell against the lowest's 0.0. The start on 1 Mn at 3.0 Å and 1 Mn at 4.2 Å ended with them on no single atom with a U, 0.04 eV higher, and with a net moment of 2.0 μB in the cell against the lowest's 0.0. No start put a lone hole on a single anion. Other placements may be lower.", "A learned potential (PET-OMat) gave DFT its first guesses. It also pushed the atoms around this vacancy to look for other minima, and the lowest that it reached in that way led DFT to a higher form. Two further starting structures for DFT, on one of the sites, had a new bond between two of the vacancy's anions. Those gave no clearly lower form. Also relaxed: Ca2 from a starting structure with bonded anions, 0.28 eV higher (its largest move is O's 1.39 Å and its shortest new contact is O–O at 1.46 Å); Ca2 from a pushed guess, 0.41 eV higher (its largest move is O's 1.00 Å and its shortest new contact is O–O at 1.45 Å); Ca1 from its first guess, 0.60 eV higher (its largest move is O's 0.13 Å); Ca1 from a pushed guess, 0.99 eV higher."]}, "run_times": {"this_property": ["The learned potential PET-OMat, relaxations of a supercell with a vacancy (95 atoms, 2 defect positions): 1.9 min on 16 vCPUs (Intel Xeon).", "r²SCAN+U relaxation in a fixed cell, 20 runs (6 k-points, spin-polarised): from 51 s (95 atoms, 6 steps) to 4.7 min (95 atoms, 13 steps) on 16 vCPUs, summing to 46 min.", "r²SCAN+U single point (24 atoms, 24 k-points, spin-polarised): 39 s on 4 vCPUs (Intel Xeon).", "r²SCAN+U single point, 2 runs (spin-polarised): 30 s (24 atoms, 72 k-points) and 2.7 min (95 atoms, 18 k-points) on 16 vCPUs.", "Together these used 14 vCPU-hours.", "Its runs, timed or not, include those on the perfect crystal, but not any shared ones behind its element's energy."]}}